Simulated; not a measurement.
{"formula": "Cu3Al", "space_group": "Pmmn", "property": "surface energy and work function", "of": {"face": "(0 1 0)", "terminations": ["CuAl, with 2 Cu at 1.28 Å beneath it as cut", "2 Cu, with CuAl at 1.28 Å beneath it as cut"]}, "method": {"name": "r²SCAN on a slab", "program": "dft", "known_error": "In our r²SCAN tests, work functions were 0.2 eV too low on average and up to 0.7 (37 faces of 16 crystals), and five elements' mean surface energies within 21% of measurement; compounds' are untested."}, "notes": ["The surface stress is rough: in our test on one face of a metal, it went from 0.8 to 1.9 N/m with the mesh and the thickness.", "The cut breaks 31.9 Cu–Al (2.56 to 2.59 Å) and 31.9 Cu–Cu (2.55 to 2.60 Å) bonds per nm², for the two new faces together.", "The slab's two sides differ, so its energy and stress are their means, and any pair of numbers is in the order of the terminations.", "The slab is bare and stoichiometric. A learned potential (PET-OMat) chose its cut and starting positions, from which r²SCAN relaxed it, with its middle held. A reconstruction may have been missed, and no other thickness was tried."], "structure": {"origin_choice": 2, "cell": {"a": 4.189, "b": 5.12, "c": 4.492}, "sites": [["Cu", "2a", 0.25, 0.25, 0.1663], ["Cu", "4e", 0.25, 0.0009, 0.6629], ["Al", "2b", 0.25, 0.75, 0.1635]], "relaxed_in": "r²SCAN", "starting_structure": "a calculated one from the Materials Project", "slab": {"atoms": 24, "thickness_A": 15.4, "surface_cell": {"a": 4.19, "b": 4.49, "gamma": 90.0}}}, "values": {"mean_surface_energy_J_per_m2": 1.77, "work_function_eV": [4.4, 4.64], "mean_tensile_surface_stress_averaged_over_directions_N_per_m": 2.0, "outer_atoms_move_out_from_slab_middle_A": [{"Cu": -0.04, "Al": -0.04}, {"Cu": -0.08}]}, "ground_state": {"method": "r²SCAN", "program": "dft", "energy_above_hull_meV_per_atom": 0, "magnetic_order": "none"}, "notes_on_the_results": {"notes": ["Another cut of this face gives 1.72 J/m²."]}, "run_times": {"this_property": ["The learned potential PET-OMat, first guess at the structure, which DFT may not use (8 atoms): 12 s on 4 vCPUs (AMD EPYC).", "The learned potential PET-OMat, screening and relaxations of candidate slabs, 3 runs (at most 112 atoms): from 24 s (1 face) to 87 s (12 faces) on 16 vCPUs (AMD EPYC), summing to 2.6 min.", "r²SCAN relaxation in a fixed cell, 6 runs (cell with vacuum, 4 steps): from 55 s (24 atoms, 72 k-points) to 11 min (48 atoms, 45 k-points) on 16 vCPUs (AMD EPYC), summing to 21 min.", "r²SCAN single point, 10 runs: from 8 s (8 atoms, 2,145 k-points) to 4.1 min (48 atoms, 91 k-points, cell with vacuum) on 16 vCPUs, summing to 10 min.", "Together these used 9.2 vCPU-hours.", "These runs were for 6 cuts of its faces together."]}}